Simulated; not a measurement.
{"formula": "RbY(SeO4)2", "space_group": "P-3m1", "property": "Bader charges", "method": {"name": "r²SCAN, with Bader's analysis of the density", "program": "our DFT code", "known_error": "In our tests on over 100 crystals, our DFT code's and VASP's mean charges of an element differed by 0.01 e in the median, and by about 0.3 e at most, in perchlorates, where our DFT code's match a calculation with all the electrons."}, "notes": ["Sites are numbered by element in the order of the structure's list, and are given only where an element's atoms differ by 0.05 e or more.", "A Bader charge is not an oxidation state: in a salt it's usually smaller, and in an alloy it also counts how the atoms share the space.", "Our own script averages the atoms' charges, and gives any maximum of the density on a bond between two like atoms of a non-metal or metalloid to those atoms.", "The remaining notes are on the crystal's structure and ground state.", "The gap in r²SCAN is typically 20 to 30% too narrow, by our tests."], "caution": "The crystal's structure or ground state is in some doubt; see the notes after the results.", "structure": {"cell": {"a": 5.67, "c": 8.031}, "sites": [["Rb", "1a", 0, 0, 0], ["Y", "1b", 0, 0, 0.5], ["Se", "2d", "1/3", "2/3", 0.2532], ["O", "2d", "1/3", "2/3", 0.0527], ["O", "6i", 0.1766, 0.8234, 0.3265]], "relaxed_in": "r²SCAN", "starting_structure": "a calculated one, made by putting other elements into a structure from the Materials Project or the Crystallography Open Database and relaxing it with the learned potential PET-OMat"}, "values": {"mean_charges_e": {"Rb": 0.91, "Y": 2.38, "Se": 3.05, "O": -1.17}, "charges_of_unlike_sites_e": {"O1": -1.08, "O2": -1.21}, "mean_basin_volumes_Å3": {"Rb": 27.1, "Y": 12.6, "Se": 8.5, "O": 18.7}}, "ground_state": {"method": "r²SCAN", "program": "our DFT code", "energy_above_hull_meV_per_atom": 22, "magnetic_order": "none"}, "notes_on_the_results": {"notes": ["The basins leave out 8% of the cell, where the density is under 0.001 electrons per bohr³.", "The remaining notes are on the crystal's structure and ground state.", "The crystal lies 22 meV per atom above another structure of this formula, one built by analogy with a form of RbLuS₂O₈, in space group P2/c."]}, "run_times": {"this_property": ["Our DFT code, r²SCAN single point with Bader charges (12 atoms, 240 k-points): 21 s on 4 vCPUs (Intel Xeon)."]}}